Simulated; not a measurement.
{"title": "Diffusion of Sn through Ti₂N, by Ti vacancies", "series": ["Guests in Ti₂N, on the Ti site", "Sn in conducting nitrides, on a metal's site"], "method": "Plane-wave PAW DFT in our DFT code, in a neutral periodic cell of the ideal crystal, of fixed size, at 0 K, with no zero-point energy or spin–orbit coupling. The learned potential PET-MAD-S 1.6 proposed starting structures, and gives none of the values. r²SCAN relaxed them with quicker settings: a 2×2×2 k-mesh, a smearing of 0.2 eV, coarser grids, larger cores for a host's late metals, and plane waves that fade out around 390 eV. r²SCAN's energies are single points at those structures, on a 6×6×6 mesh (interpolated from a coarser one) with that cutoff at 510 eV and a search for lower electronic and magnetic states, and are extrapolated from a smearing of 0.1 eV to none. PBEsol, RPBE and optB86b-vdW gave single points on the coarse mesh, with spin only where r²SCAN has moments and with those structures stretched to each one's own lattice, and take r²SCAN's correction for the mesh.", "search": "The potential found 29 forms and tried 120 paths between them. r²SCAN then made 22 relaxations, screened the saddles that could matter by single points, and made 14 climbing-image elastic bands, from bent starts. No saddle's vibrations were calculated. The search allows one vacancy, within 5.2 Å of the guest, and at most one host atom on a wrong site, so it leaves out clusters of vacancies. This is diffusion through the perfect lattice, while in a real film grain boundaries are often much faster.", "definitions": "The migration barrier is the highest saddle of the lowest path found on which the guest can travel without end, over the defect's lowest form. The pair has to travel as a whole, so the vacancy must also get round the guest, or leave it and come back. A binding energy is positive where the two attract. The activation energies are the highest saddle over the lone guest on its site, with and without the cost of making the vacancy, and hold at low temperature while few guests are paired. But where a vacancy costs less than the binding energy, most guests on these sites are paired in equilibrium, so the one with equilibrium vacancies counts from the pair, and equals the migration barrier. Clusters aren't allowed for. A guest that prefers another sort of site has to pay that difference too. A removed host atom goes to a reservoir at either of two limits. Each is where the host meets that pure element (hexagonal close-packed Ti; N₂ gas) or, if that comes first, where the other element's vacancies cost nothing. Each method has its own limits, which are named as in r²SCAN. These are outer bounds, which ignore antisites, the host's other compounds and any that the guest would form. A relaxation volume is by how much the defect would swell the crystal at a fixed shape (which the bulk modulus also assumes), and directions are on the conventional cell's three axes.", "known_errors": "Against measurements, the main method's activation energies with equilibrium vacancies, taken at a pure element's chemical potential or midway between the two and not at these records' narrower limits, were 51% off on average (2.25 eV, and at worst 101% too high, for Mo in MoSi₂) for 10 cases in TiC, ZrC, NbC, NiAl, MoSi₂, TiSi₂, CoSi₂ and TiN, and 9 were too high. That misses our mark for the values. The other functionals erred alike. The cell's size and the search's limits explain a part. The rest, which wasn't tested, is probably that real samples are off stoichiometry, and diffuse by clusters of defects or along boundaries. So diffusion in a real film may be many decades faster. The barrier wasn't checked apart from the other terms. In tests, a final mesh 1.6 times as dense moved 9 barriers by 0.01 eV on average (0.4% of their size, and 0.03 eV at most), and 21 vacancies' formation energies by 0.03 eV on average (1.4% of their size, and 0.13 eV at most). Cells of twice the size moved 14 barriers by 0.09 eV on average (3.0% of their size, and 0.39 eV at most), and 12 vacancies' formation energies by 0.07 eV on average (2.3% of their size, and 0.29 eV at most). VASP in our DFT code's place moved 7 barriers by 0.01 eV on average (0.3% of their size, and 0.02 eV at most), and 4 vacancies' formation energies by 0.01 eV on average (0.3% of their size, and 0.02 eV at most). The search can miss a lower path or form. Of 53 routes that a test searched again, twice as hard and with other potentials, 4 ended with a saddle or a resting form over 0.1 eV lower, and 2 with one that much higher, by up to 23% of the barrier. Binding energies are less sure in proportion. The denser mesh moved 7 of them by 0.03 eV on average (9% of their size, and 0.06 eV at most), and the larger cells moved 10 by 0.04 eV (10%, and 0.14 eV at most).", "doubts": ["Some of these results are doubtful; see the notes after them."], "host": {"name": "Ti₂N", "structure": "anti-rutile", "space_group": "P4_2/mnm (136)", "r²SCAN lattice constants, Å": [4.935, 4.935, 3.023], "r²SCAN bulk modulus, GPa": 217, "supercell": "96 sites, at least 11.57 Å from their images", "formation energy, eV per atom": {"r²SCAN": -1.47, "PBEsol": -1.47, "RPBE": -1.18, "optB86b-vdW": -1.45}, "r²SCAN chemical potentials, in eV from the pure elements'": {"Ti-rich": {"Ti": 0.0, "N": -4.4}, "N-rich": {"Ti": -2.2, "N": 0.0}}}, "values": {"migration barrier, eV": {"r²SCAN": 2.58, "PBEsol": 2.65, "RPBE": 2.44, "optB86b-vdW": 2.55}, "vacancy's formation energy, eV": {"against pure Ti": {"r²SCAN": 3.86, "PBEsol": 4.1, "RPBE": 3.46, "optB86b-vdW": 3.94}, "Ti-rich": {"r²SCAN": 3.86, "PBEsol": 4.1, "RPBE": 3.46, "optB86b-vdW": 3.94}, "N-rich": {"r²SCAN": 1.66, "PBEsol": 1.89, "RPBE": 1.69, "optB86b-vdW": 1.76}}, "activation energy with equilibrium vacancies, eV": {"Ti-rich": {"r²SCAN": 4.81, "PBEsol": 5.14, "RPBE": 4.38, "optB86b-vdW": 4.79}, "N-rich": {"r²SCAN": 2.6, "PBEsol": 2.93, "RPBE": 2.6, "optB86b-vdW": 2.61}}, "binding energy of the lowest pair, eV": {"r²SCAN": 1.64, "PBEsol": 1.6, "RPBE": 1.53, "optB86b-vdW": 1.7}, "activation energy at a fixed concentration of vacancies, eV": {"r²SCAN": 0.95, "PBEsol": 1.05, "RPBE": 0.91, "optB86b-vdW": 0.85}, "the path's highest hop that moves the guest": {"in which": "an atom of Ti moves 2.96 Å and the guest moves 1.07 Å", "its top over the lowest pair, eV": {"r²SCAN": 2.56, "PBEsol": 2.43, "RPBE": 2.4, "optB86b-vdW": 2.36}}, "directions": "That barrier is for travel along [0 0 1] or any equivalent. A vacancy that goes further than 5.2 Å from the guest wasn't tried, and might open more directions at that barrier.", "migration barrier in all three dimensions (an upper bound), eV": {"r²SCAN": 3.06, "PBEsol": 3.09, "RPBE": 2.86, "optB86b-vdW": 3.01}, "agreement": "r²SCAN, PBEsol, RPBE and optB86b-vdW put the migration barrier from 2.44 to 2.65 eV, a spread of 8% of r²SCAN's value."}, "rates": {"about": "Each is log₁₀ of a rate in s⁻¹, as ν exp(−E/kT) with that functional's energy. ν is 8.4 THz, the frequency in a sine-shaped well of the limiting hop's r²SCAN height, length and mass. That leaves out the entropy and the number of equivalent hops, which can add two or more decades, and an error of 0.1 eV is 0.75 decades at 400 °C.", "one pair's passages over the highest saddle": {"100 °C": {"r²SCAN": -22.0, "PBEsol": -22.8, "RPBE": -20.1, "optB86b-vdW": -21.5}, "400 °C": {"r²SCAN": -6.4, "PBEsol": -6.9, "RPBE": -5.4, "optB86b-vdW": -6.2}, "800 °C": {"r²SCAN": 0.8, "PBEsol": 0.5, "RPBE": 1.5, "optB86b-vdW": 1.0}}}, "the lowest form, in r²SCAN": {"form": "The guest lies off the sites, 1.22 Å from the nearest. Empty or shared sites: Ti (1.2 Å from the guest), N (1.3 Å from the guest), Ti (1.8 Å from the guest). An atom of N (3.6 Å from the guest) lies off the sites, 1.94 Å from an atom of Ti.", "guest's nearest atoms' distances, Å": {"Ti": [2.61, 2.77, 2.85, 2.91, 3.01, 3.08, 3.24, 3.3], "N": [2.86, 3.02, 3.2, 3.28]}, "guest's moment, μB": 0.0, "relaxation volume, Å³": 3.4, "atoms around the guest (x y z from it, Å)": "Ti -0.22 -1.46 2.15; Ti -2.41 0.61 -1.22; Ti 0.18 1.13 -2.61; N 1.30 2.26 -1.18; Ti 2.24 -1.83 0.36; Ti 2.69 0.72 -1.14; N -1.28 -0.32 -2.72; Ti -2.38 0.58 1.86; N 1.27 2.20 1.93; Ti -2.56 -1.96 0.40; N 1.25 -2.81 -1.16; Ti 2.63 0.67 1.88"}, "the highest saddle, in r²SCAN": {"on a hop in which": "an atom of Ti moves 1.64 Å", "guest's nearest atoms' distances, Å": {"Ti": [2.63, 2.66, 2.75, 2.88, 2.89, 2.95, 2.96, 3.0, 3.03, 3.05], "N": [2.66, 2.75, 3.39, 3.4]}, "guest's moment, μB": 0.0, "relaxation volume, Å³": 4.9, "atoms around the guest (x y z from it, Å)": "Ti -0.55 -2.04 1.57; Ti -0.55 -2.04 -1.62; N 1.10 1.96 1.42; N 1.20 1.91 -1.58; Ti -0.35 2.69 -0.46; Ti -2.37 0.37 -1.58; Ti -2.42 0.31 1.55; Ti 0.09 0.77 2.85; Ti 2.04 -2.15 -0.03; Ti 2.59 0.36 1.48; Ti 0.12 0.72 -2.94; Ti 2.60 0.36 -1.53; N -1.38 -0.73 3.01; N -1.40 -3.10 -0.02; N -1.38 -0.73 -3.06"}, "path": {"about": "Energies here are r²SCAN's with the quicker settings, over form A, which is the lowest with the final ones. These hops can be repeated without end, and each round advances the guest by 3.02 Å along [0 0 1] on average.", "forms": {"A": {"energy, eV": 0.0, "form": "The guest lies off the sites, 1.22 Å from the nearest. Empty or shared sites: Ti (1.2 Å from the guest), N (1.3 Å from the guest), Ti (1.8 Å from the guest). An atom of N (3.6 Å from the guest) lies off the sites, 1.94 Å from an atom of Ti."}, "B": {"energy, eV": 1.07, "form": "The guest is on a site of Ti, 0.49 Å from its centre. Empty or shared sites: N (1.6 Å from the guest), Ti (3.7 Å from the guest). An atom of N (3.6 Å from the guest) lies off the sites, 2.02 Å from an atom of Ti."}, "C": {"energy, eV": 0.43, "form": "The guest is on a site of Ti, 0.31 Å from its centre. Empty or shared sites: N (1.8 Å from the guest), N (2.2 Å from the guest), Ti (3.0 Å from the guest). An atom of N (3.8 Å from the guest) lies off the sites, 1.94 Å from an atom of Ti. An atom of N (4.0 Å from the guest) lies off the sites, 1.92 Å from an atom of Ti."}, "D": {"energy, eV": 0.69, "form": "The guest is on a site of Ti, 0.48 Å from its centre. Empty or shared sites: N (1.6 Å from the guest), Ti (3.2 Å from the guest). An atom of N (3.6 Å from the guest) lies off the sites, 1.94 Å from an atom of Ti."}, "E": {"energy, eV": 2.47, "form": "The guest lies off the sites, 0.84 Å from the nearest. Empty or shared sites: Ti (0.8 Å from the guest), N (1.5 Å from the guest), Ti (3.7 Å from the guest), Ti (3.7 Å from the guest). An atom of Ti (2.7 Å from the guest) lies off the sites, 1.99 Å from an atom of N. An atom of N (3.4 Å from the guest) lies off the sites, 1.95 Å from an atom of Ti."}}, "hops": [{"from": "A", "to": "B", "in which": "an atom of Ti moves 2.96 Å and the guest moves 1.07 Å", "top, eV": 2.56}, {"from": "B", "to": "A", "in which": "an atom of Ti moves 2.96 Å and the guest moves 1.07 Å", "top, eV": 2.56}, {"from": "A", "to": "C", "in which": "an atom of N moves 2.34 Å and the guest moves 1.84 Å", "top, eV": 2.27}, {"from": "C", "to": "D", "in which": "an atom of N moves 2.2 Å", "top, eV": 1.64}, {"from": "D", "to": "E", "in which": "an atom of Ti moves 1.64 Å", "top, eV": 2.57}, {"from": "E", "to": "D", "in which": "an atom of Ti moves 1.64 Å", "top, eV": 2.57}, {"from": "D", "to": "C", "in which": "an atom of N moves 2.2 Å", "top, eV": 1.64}, {"from": "C", "to": "A", "in which": "an atom of N moves 2.34 Å and the guest moves 1.84 Å", "top, eV": 2.27}]}, "notes_on_the_results": {"doubts": ["The host's atoms are arranged otherwise in the lowest pair than round the lone vacancy. The other methods take r²SCAN's choice for each, which may itself make their binding energies differ."]}, "run_times": ["r²SCAN relaxation of the perfect supercell, in our DFT code (96 atoms): 59 s on 16 vCPUs (AMD EPYC).", "r²SCAN single points at the full cutoff, on the fine mesh with a search for lower electronic states, and on the coarse mesh, in our DFT code, 9 runs (95 to 96 atoms): 547 to 1,349 s each on 16 vCPUs (AMD EPYC, Intel Xeon).", "single points in PBEsol, RPBE, optB86b-vdW, in our DFT code, 4 runs (95 to 96 atoms): 85 to 3,764 s each on 8 vCPUs (AMD EPYC, Intel Xeon).", "relaxations of a reference crystal or molecule in each functional, in our DFT code, 8 runs (2 to 6 atoms): 7 to 43 s each on 8 vCPUs (AMD EPYC).", "a search for forms and paths with the learned potential PET-MAD-S 1.6, which only proposes structures (95 atoms): 1,178 s on 8 vCPUs (AMD EPYC).", "a stretch of the search for the lowest path, which is many r²SCAN relaxations and elastic bands, in our DFT code, 3 runs (95 atoms): 1,873 to 2,996 s each on 16 vCPUs (AMD EPYC, Intel Xeon).", "a search for single sites' forms with the learned potential PET-MAD-S 1.6, which only proposes structures, 2 runs (95 to 96 atoms): 83 to 418 s each on 4 vCPUs (AMD EPYC).", "r²SCAN relaxations of one site, in our DFT code, 2 runs (95 to 96 atoms): 224 to 261 s each on 8 vCPUs (AMD EPYC, Intel Xeon)."]}